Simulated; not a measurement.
{"formula": "LiTiI4", "space_group": "P2/m", "property": "magnetic ground state among collinear orders", "method": {"name": "r²SCAN+U+rVV10 (U = 1.4 eV on Ti)", "program": "dft", "known_error": "On oxides and halides with a U in our tests, it told rightly whether a magnet has a net moment or is an antiferromagnet in 158 of 184, missed measured ordered moments by 0.3 μB on average, and gave an order to 10 of 11 that really have none. Its competing phases and elements may have used any of our builds. Put on one zero, their energies agreed within 0.13 meV per atom in nine of ten, but about one magnetic run in fifty ended in another state."}, "notes": ["The moments are spins alone, and a site's is that within a sphere whose radius is about 0.4 of its atom's shortest bond.", "A label such as I2 counts that element's sites, in the structure's order.", "The values with spin–orbit coupling rest on a further run, with no atom moved and the spins started along c. All the others leave it out.", "In our tests on five chlorides and bromides, the gap in r²SCAN with a U was up to 1.5 eV too narrow.", "With spin–orbit coupling a gap in r²SCAN+U+rVV10 is usually too narrow, so it needn't be nearer the real one than the gap without.", "A U can give moments to a compound with one d electron that really has none, as it does the metal SrVO₃, and VO₂, whose ions really pair."], "caution": "Some of these results are doubtful; see the notes after them.", "structure": {"cell": {"a": 7.095, "b": 4.144, "c": 6.738, "beta": 90.56}, "sites": [["Li", "1a", 0, 0, 0], ["Ti", "1e", 0.5, 0.5, 0], ["I", "2m", 0.342, 0, 0.2418], ["I", "2n", 0.1807, 0.5, 0.7576]], "relaxed_in": "r²SCAN+U+rVV10 (U = 1.4 eV on Ti)", "starting_structure": "a calculated one from the Alexandria database"}, "values": {"magnetic_order": "ferromagnetic", "kind_of_order_is_decided_in_this_method": false, "net_moment_μB_per_formula_unit": 1.0, "magnetisation_T": 0.059, "site_moments_μB": {"Ti": 0.97, "I2": -0.03}, "with_spin_orbit": {"sizes_of_spin_moments_μB": {"Ti": 0.97}, "net_spin_moment_μB_per_formula_unit": 1.0}, "without_it_on_the_same_k_points": {"sizes_of_spin_moments_μB": {"Ti": 0.97}, "net_spin_moment_μB_per_formula_unit": 1.0}, "list_of_orders": [{"order": "spins opposed in none of the Ti–Ti pairs at 4.14 Å, none at 6.74 Å and all at 7.09 Å", "energy_meV_per_magnetic_atom": -0.2}, {"order": "spins opposed in none of the Ti–Ti pairs at 4.14 Å, none at 6.74 Å and half at 7.09 Å", "energy_meV_per_magnetic_atom": -0.1}, {"order": "spins opposed in none of the Ti–Ti pairs at 4.14 Å, half at 6.74 Å and all at 7.09 Å", "energy_meV_per_magnetic_atom": 0.0}, {"order": "parallel spins", "energy_meV_per_magnetic_atom": 0}, {"order": "spins opposed in all of the Ti–Ti pairs at 4.14 Å, none at 6.74 Å and none at 7.09 Å", "energy_meV_per_magnetic_atom": 9.5}]}, "ground_state": {"method": "r²SCAN+U+rVV10", "program": "dft", "energy_above_hull_meV_per_atom": 0}, "notes_on_the_results": {"notes": ["By their coarse meshes of k-points, the list's energies can be several meV off.", "The magnetic order is undecided, since the lowest states are too close to rank with confidence. One of them has opposed spins and no net moment, and the values are for another.", "No state is clearly lower than this one, of those found from 17 collinear starts. The list's distances and energies, per Ti, are from rougher runs with fewer k-points, on the structure relaxed from parallel spins. With the full k-points, and relaxed only where that promised a gain, the best other state lies 0.2 meV per Ti lower. That is so slight that parallel spins are shown by convention. In the rougher runs, an opposed order at 0.0 meV per Ti has a gap in r²SCAN+U+rVV10 that is 0.06 eV wider than parallel spins'. The list leaves out further states, from 0.0 up.", "The electrons with a U may settle in several states, and this is the lowest that a search found in this cell."]}}